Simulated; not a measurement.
{"title": "an adsorbed MoI taking I from the terrace, and leaving as MoI₂, on Mo(110) with 4 I on the cell's terrace", "sort": "a metal adatom's uptake of a ligand, and its desorption", "process": "chemical etching, by neutral molecules or atoms in a vacuum, with no ions, light or solvent", "equation": "*MoI + *I → MoI₂(g)", "notation": "A star marks an atom or group that is bound to the metal, and (g) one molecule in the gas. The adatom is written with every ligand that touches it, whether or not that also touches the terrace.", "surface": "Mo(110), with one Mo adatom as *MoI, and 4 further I on the terrace in each cell (3.6 per nm²). A learned potential relaxed 240 arrangements, and DFT 3 of the lowest that have just those ligands on the adatom, a further I near it and a whole terrace. The lowest that kept those ligands and the terrace in DFT is used, and another form may be lower.", "series": [{"series": "A metal's adatom takes a ligand from the terrace and desorbs (the element that it takes: I; the atoms of that element that it already has: 1; its other ligands, which are O atoms: 0; the atoms of that element on the cell's terrace: 4)", "what_changes": "the metal and its face", "here": "Mo on Mo(110)"}, {"series": "A metal's adatom takes a ligand from the terrace and desorbs (the metal and its face: Mo on Mo(110); the atoms of that element that it already has: 1; its other ligands, which are O atoms: 0; the atoms of that element on the cell's terrace: 4)", "what_changes": "the element that it takes", "here": "I"}, {"series": "A metal's adatom takes a ligand from the terrace and desorbs (the metal and its face: Mo on Mo(110); the element that it takes: I; its other ligands, which are O atoms: 0; the atoms of that element on the cell's terrace: 4)", "what_changes": "the atoms of that element that it already has", "here": 1}, {"series": "A metal's adatom takes a ligand from the terrace and desorbs (the metal and its face: Mo on Mo(110); the element that it takes: I; the atoms of that element that it already has: 1; its other ligands, which are O atoms: 0)", "what_changes": "the atoms of that element on the cell's terrace", "here": 4}], "method": {"slab": "The slab was cut from the bulk crystal, with 4 atomic layers. The lowest 2 are held at the bulk's places. For this record DFT relaxed all but the 32 held atoms of the slab's 70 (Mo₆₅I₅), in a periodic cell of 10.89 by 10.89 Å at 109° (1.12 nm²) that is 22.5 Å high.", "dft": "Plane-wave PAW DFT, with a cutoff of 510 eV (around which the plane waves fade out), a 3×3 mesh of k-points centred on Γ, Gaussian smearing of 0.2 eV and a dipole correction. Each gas is one molecule in a box, at the same cutoff. Structures were converged on r²SCAN+rVV10's own forces, to 0.03 eV/Å unless a doubt says otherwise, by our optimiser, in which a learned potential only chooses the next point. Each energy is then a single point with a search for lower electronic states, magnetic ones included. The values in rev-vdW-DF2 and RPBE are such single points on r²SCAN+rVV10's structures, and not those methods' own minima or saddles. RPBE has no dispersion term, so can put a state that dispersion binds, as it does a large adsorbed molecule, far too high.", "search": "Paths were searched with the potential PET-MAD (PET-MAD-S 1.6, learned from r²SCAN without spin), with D3(BJ) added. From 8 choices of reacting atoms it relaxed 423 poses with the bonds half made, tried to climb from 19 of them to saddles, and drove the bonds from 40 other starts, and found 36 paths, repeats included. The choices were of these sorts: with I pulled along the terrace; with I pulled off the terrace. One of the lowest paths was then tried in DFT. Each saddle has a negative curvature in DFT, and was followed down on both sides. A lower path, or another reaction altogether, may exist. Beside those counts, a second search from 51 new starts, with another learned potential, offered DFT one further path. The path that is given came from it.", "zero_point_terms": "They are harmonic, from the vibrations of 9 atoms at and around the reacting bonds, with all the others held.", "warnings": "The optimiser's points go through the program's interface for dynamics, which can warn of a trajectory's energy whenever the search jumps to an unrelated structure. A real change of electronic state at a given structure shows against its single point, and is then listed as a doubt."}, "known_errors": ["This sort of step hasn't been checked against measurements. In a related check of 14 measured bonds of H, O, Cl and I atoms to metals, r²SCAN+rVV10 overbound by a mean 12% (28% in the four with a halogen), where RPBE erred by 5%.", "In 25 such steps whose site and path were searched again, from other seeds and harder, the barrier moved by a mean 0.09 eV (16%). It fell by 0.1 to 0.2 eV in four, and rose by 0.1 to 0.5 eV in six. ", "Energies are electronic ones, extrapolated to no smearing, with no zero-point, thermal or entropy terms and no spin–orbit coupling. They hold for this slab and coverage, and the slab's size wasn't varied for this case.", "The adatom stands for one that a step edge, an ion or earlier etching has supplied, and the cost of making it isn't included. Real metals often etch through a thicker reacted layer, or as dimers and trimers, which weren't calculated."], "doubts": ["The leaving molecule has an open shell, for which semilocal DFT without spin–orbit coupling is less sure. That bears only on the energies to the gas.", "Some of these results are doubtful; see the notes after them."], "reacting_bonds": {"mechanism_searched": "The adatom binds one more I, which may also stay bound to the terrace. The path ends at the adsorbed MoI₂, if that has a minimum, and the desorption is then given only as an energy.", "bonds_to_form": ["Mo65–I68"], "bonds_free_to_break_or_stay": ["Mo58–I68", "Mo63–I68"]}, "outcome": "One saddle was found on the path. The step's largest rise is from the surface before the step to the products apart. Another ligand's bond also changes on the way, so the path isn't that of this uptake alone. At the path's end the new ligand is on 3 terrace atoms.", "values": [{"quantity": "barrier, on a path with further reactions", "definition": "The energy of the saddle less that of the surface before the step.", "eV": {"r²SCAN+rVV10": 0.28, "rev-vdW-DF2": 0.29, "RPBE": 0.26}, "agreement": "The slab's 2 methods with dispersion span 0.01 eV, or 4% of r²SCAN+rVV10's value.", "zero_point_term_to_add_eV": {"r²SCAN+rVV10": -0.01}}, {"quantity": "reverse barrier, on a path with further reactions", "definition": "The energy of the saddle less that of the path's end.", "eV": {"r²SCAN+rVV10": 0.26, "rev-vdW-DF2": 0.27, "RPBE": 0.25}, "agreement": "The slab's 2 methods with dispersion span 0.01 eV, or 4% of r²SCAN+rVV10's value.", "zero_point_term_to_add_eV": {"r²SCAN+rVV10": -0.01}}, {"quantity": "largest rise", "definition": "Each method's own largest rise from one state to a later one, between the reactants and the products, among the states that it calculated. In r²SCAN+rVV10 it's from the surface before the step to the products apart.", "eV": {"r²SCAN+rVV10": 6.18, "rev-vdW-DF2": 6.48, "RPBE": 4.4}, "agreement": "The slab's 2 methods with dispersion span 0.30 eV, or 5% of r²SCAN+rVV10's value.", "zero_point_term_to_add_eV": {"r²SCAN+rVV10": -0.04}}, {"quantity": "reaction energy", "definition": "The energy of the products apart less that of the surface before the step. It's negative where the step releases energy. The surface after is the lowest of 3 relaxed forms.", "eV": {"r²SCAN+rVV10": 6.18, "rev-vdW-DF2": 6.48, "RPBE": 4.4}, "agreement": "The slab's 2 methods with dispersion agree on the sign, and span 0.30 eV, or 5% of r²SCAN+rVV10's value. RPBE, without dispersion, has the same sign as r²SCAN+rVV10.", "zero_point_term_to_add_eV": {"r²SCAN+rVV10": -0.04}}, {"quantity": "reaction energy before anything leaves", "definition": "The energy of the path's end less that of the surface before the step. The path's end may not be the adsorbed product's lowest form.", "eV": {"r²SCAN+rVV10": 0.02, "rev-vdW-DF2": 0.02, "RPBE": 0.02}, "agreement": "The slab's 2 methods with dispersion agree on the sign, and span 0.00 eV.", "zero_point_term_to_add_eV": {"r²SCAN+rVV10": 0.0}}, {"quantity": "desorption energy of what leaves", "definition": "The energy of the products apart less that of the path's end. It includes the surface's relaxation afterwards, and no barrier to it was searched for. The path's end may not be the adsorbed product's lowest form.", "eV": {"r²SCAN+rVV10": 6.16, "rev-vdW-DF2": 6.47, "RPBE": 4.38}, "agreement": "The slab's 2 methods with dispersion agree on the sign, and span 0.31 eV, or 5% of r²SCAN+rVV10's value. RPBE, without dispersion, has the same sign as r²SCAN+rVV10.", "zero_point_term_to_add_eV": {"r²SCAN+rVV10": -0.04}}, {"quantity": "reaction energy to the lowest adsorbed product found", "definition": "The energy of the lowest adsorbed product of a separate search, to which no path was calculated, less that of the surface before the step. In it the adatom is on 3 terrace atoms, and has I at 2.83 Å (on 3 terrace atoms) and I at 2.87 Å (on 2 terrace atoms).", "eV": {"r²SCAN+rVV10": -0.19, "rev-vdW-DF2": -0.16, "RPBE": -0.23}, "agreement": "The slab's 2 methods with dispersion agree on the sign, and span 0.03 eV, or 16% of r²SCAN+rVV10's value. RPBE, without dispersion, has the same sign as r²SCAN+rVV10."}, {"quantity": "desorption energy from the lowest adsorbed product found", "definition": "The energy of the products apart less that of this adsorbed product. No barrier to it was searched for.", "eV": {"r²SCAN+rVV10": 6.38, "rev-vdW-DF2": 6.64, "RPBE": 4.63}, "agreement": "The slab's 2 methods with dispersion agree on the sign, and span 0.26 eV, or 4% of r²SCAN+rVV10's value. RPBE, without dispersion, has the same sign as r²SCAN+rVV10."}], "notes": ["Where two minima follow each other on the path, the saddle between them wasn't located. They can differ in conformation or in bonding.", "In the surface after the step the other adsorbed I atoms are in the lowest arrangement that was relaxed for this record, so the energies to the gas include their rearranging."], "states": {"about": "All of these are r²SCAN+rVV10's, unless a key names another method. An atom's number is its place in the cell, and a bonded neighbour is any atom within about 1.3 times the sum of the covalent radii, which at a saddle can be a mere contact. Energies count from the surface before the step, with any arriving gas far away. An imaginary wavenumber is from DFT's curvature along a direction that the optimiser's model gave, so its size is a lower limit. Atoms' moments are Hirshfeld's. Where a molecule has no bound empty level, its LUMO is a state of its box. A d band's centre is taken from 10 eV below the Fermi level to 5 eV above. The dipole is the whole cell's, and is positive where its positive end is on top.", "in_order": [{"state": "the surface before the step", "is": "a minimum", "energy_eV": 0.0, "lengths_Å": {"Mo65–I68": 4.48, "Mo58–I68": 2.84, "Mo63–I68": 3.03}, "bonded_neighbours_Å": {"Mo58": "10 Mo at 2.65 to 3.14, I68 2.84", "Mo63": "10 Mo at 2.72 to 3.16, I69 2.95, I68 3.03", "Mo65": "Mo50 2.38, Mo55 2.46, Mo54 2.55, Mo51 3.10, I66 3.00", "I68": "Mo59 2.80, Mo58 2.84, Mo63 3.03"}, "bader_charges_e": {"Mo58": 0.11, "Mo63": 0.13, "Mo65": 0.07, "I68": -0.46}, "work_function_eV": 3.87, "d_band_centres_from_the_fermi_level_eV": {"Mo58": -0.52, "Mo63": -0.55, "Mo65": -0.2}, "dipole_e_Å": 0.57}, {"state": "the path's start", "is": "a minimum", "energy_eV": 0.0, "lengths_Å": {"Mo65–I68": 4.49, "Mo58–I68": 2.84, "Mo63–I68": 3.02}}, {"state": "intermediate 1", "is": "a minimum", "energy_eV": 0.27, "lengths_Å": {"Mo65–I68": 2.8, "Mo58–I68": 3.0, "Mo63–I68": 3.08}, "other_bonds_since_the_reactants": "Mo58–Mo65, Mo59–Mo65 and Mo65–I67 formed, and Mo50–Mo65 and Mo51–Mo65 parted"}, {"state": "the saddle", "is": "a saddle", "energy_eV": 0.28, "lengths_Å": {"Mo65–I68": 2.8, "Mo58–I68": 3.01, "Mo63–I68": 3.48}, "angles_deg": {"Mo58–I68–Mo65": 78, "Mo63–I68–Mo65": 109}, "imaginary_wavenumber_per_cm": 16, "bonded_neighbours_Å": {"Mo58": "10 Mo at 2.65 to 3.15, I68 3.01", "Mo63": "10 Mo at 2.66 to 3.15, I69 2.92", "Mo65": "Mo54 2.40, Mo55 2.42, Mo59 2.82, I68 2.80, I67 2.99, I66 3.08", "I68": "Mo65 2.80, Mo59 2.89, Mo58 3.01"}, "bader_charges_e": {"Mo58": 0.14, "Mo63": 0.09, "Mo65": 0.27, "I68": -0.47}, "work_function_eV": 3.88, "dipole_e_Å": 0.57, "other_bonds_since_the_reactants": "Mo59–Mo65 and Mo65–I67 formed, and Mo50–Mo65 and Mo51–Mo65 parted"}, {"state": "the path's end", "is": "a minimum", "energy_eV": 0.02, "lengths_Å": {"Mo65–I68": 3.31, "Mo58–I68": 2.88, "Mo63–I68": 4.0}, "bonded_neighbours_Å": {"Mo58": "10 Mo at 2.67 to 3.17, I68 2.88", "Mo63": "10 Mo at 2.65 to 3.14, I69 2.84", "Mo65": "Mo50 2.43, Mo55 2.44, Mo54 2.51, Mo51 3.17, I66 3.15, I68 3.31", "I68": "Mo59 2.86, Mo58 2.88, Mo54 3.24, Mo65 3.31"}, "bader_charges_e": {"Mo58": 0.11, "Mo63": 0.08, "Mo65": 0.11, "I68": -0.47}, "work_function_eV": 3.93, "dipole_e_Å": 0.53, "other_bonds_since_the_reactants": "Mo54–I68 formed"}, {"state": "the surface after the step", "is": "a minimum", "bonded_neighbours_Å": {"Mo58": "10 Mo at 2.63 to 3.14", "Mo63": "10 Mo at 2.64 to 3.14"}, "bader_charges_e": {"Mo58": 0.0, "Mo63": -0.05}, "work_function_eV": 4.19, "dipole_e_Å": 0.39}, {"state": "the leaving gas", "is": "a molecule of MoI₂", "lengths_Å": {"Mo65–I68": 2.6}, "bonded_neighbours_Å": {"Mo65": "I66 2.60, I68 2.60", "I68": "Mo65 2.60"}, "bader_charges_e": {"Mo65": 0.86, "I68": -0.43}, "moments_muB": {"molecule": 4.0, "Mo65": 3.84}, "homo_lumo_gap_eV": {"r²SCAN+rVV10": 1.0}}]}, "structures": {"about": "Positions in Å of the reacting groups and the atoms that hold them, with the vacuum along +z. The minima and saddles are r²SCAN+rVV10's. The slab is periodic in its plane, so two bonded atoms may be printed a cell apart.", "the path's start": "Mo49 3.63 5.15 12.64; Mo50 2.67 7.71 12.58; Mo51 1.87 10.22 12.68; Mo53 6.41 5.12 12.63; Mo54 5.47 7.67 12.65; Mo55 4.51 10.25 12.66; Mo58 8.17 7.71 12.60; Mo59 7.27 10.29 12.60; Mo63 10.00 10.24 12.70; Mo65 3.89 8.63 14.41; I66 5.09 5.95 15.07; I67 4.93 12.04 14.93; I68 8.29 9.25 14.99", "the saddle": "Mo49 3.62 5.15 12.60; Mo50 2.69 7.75 12.60; Mo51 1.84 10.24 12.65; Mo53 6.42 5.10 12.63; Mo54 5.41 7.64 12.56; Mo55 4.49 10.33 12.60; Mo58 8.18 7.72 12.62; Mo59 7.22 10.25 12.72; Mo63 9.99 10.26 12.60; Mo65 5.36 9.08 14.48; I66 5.06 6.05 14.97; I67 4.90 11.99 14.99; I68 8.04 9.15 15.27", "the path's end": "Mo49 3.60 5.15 12.62; Mo50 2.70 7.73 12.61; Mo51 1.85 10.23 12.70; Mo53 6.40 5.10 12.64; Mo54 5.49 7.67 12.67; Mo55 4.51 10.28 12.65; Mo58 8.18 7.71 12.65; Mo59 7.30 10.25 12.61; Mo63 10.01 10.26 12.58; Mo65 4.01 8.68 14.42; I66 4.93 5.73 15.06; I67 4.87 12.11 14.94; I68 7.24 8.86 15.11"}, "notes_on_the_results": {"doubts": ["By intermediate 1, Mo65–I67 formed too. The equation doesn't show that, and the energies include it."]}, "run_times": ["search for an adatom's site with the learned potential PET-MAD and D3(BJ), 2 runs (70 atoms): 355 to 430 s each on 16 vCPUs (AMD EPYC).", "r²SCAN+rVV10 relaxation, with the learned potential PET-MAD choosing the steps, 10 runs (67 to 70 atoms): 152 to 411 s each on 16 vCPUs (AMD EPYC, Intel Xeon).", "r²SCAN+rVV10 single point, with a search for lower electronic states, 14 runs (67 to 70 atoms): 518 to 1,800 s each on 16 vCPUs (AMD EPYC, Intel Xeon).", "r²SCAN+rVV10 relaxations of a molecule in the DFT code, from several shapes and spins (3 atoms): 3,982 s on 8 vCPUs (Intel Xeon).", "starts for a second search with the learned potential PET-MAD and D3(BJ), 2 runs (70 atoms): 217 to 220 s each on 8 vCPUs (AMD EPYC).", "searches for saddles and their ends with a learned potential, and not DFT, 2 runs (70 atoms): 43 to 44 s each on one shared H100.", "single points on a second search's paths with the learned potential PET-MAD and D3(BJ), 2 runs (70 atoms): 61 to 62 s each on 4 vCPUs (AMD EPYC).", "search for the step's paths with the learned potential PET-MAD and D3(BJ), 2 runs (70 atoms): 685 to 1,050 s each on 16 vCPUs (Intel Xeon).", "r²SCAN+rVV10 search for saddles and their ends in the DFT code, with the learned potential PET-MAD choosing the steps (70 atoms): 6,141 s on 16 vCPUs (AMD EPYC).", "relaxations with the learned potential PET-MAD and D3(BJ) (67 atoms): 368 s on 8 vCPUs (AMD EPYC).", "r²SCAN+rVV10 relaxation of a molecule in the DFT code, with the learned potential PET-MAD choosing the steps, 2 runs (3 atoms): 147 to 175 s each on 8 vCPUs (Intel Xeon).", "r²SCAN+rVV10 single point of a molecule in the DFT code, with a search for lower electronic states, 2 runs (3 atoms): 91 to 137 s each on 8 vCPUs (Intel Xeon).", "rev-vdW-DF2 single point of a molecule in the DFT code, with a search for lower electronic states (3 atoms): 69 s on 8 vCPUs (Intel Xeon).", "RPBE single point of a molecule in the DFT code, with a search for lower electronic states (3 atoms): 44 s on 8 vCPUs (Intel Xeon).", "rev-vdW-DF2 single point, with a search for lower electronic states, 2 runs (70 atoms): 284 to 595 s each on 16 vCPUs (AMD EPYC, Intel Xeon).", "RPBE single point, with a search for lower electronic states, 2 runs (70 atoms): 289 to 404 s each on 16 vCPUs (AMD EPYC, Intel Xeon).", "rev-vdW-DF2 single points on 3 structures in the DFT code, with a search for lower electronic states (70 atoms): 2,418 s on 16 vCPUs (Intel Xeon).", "RPBE single points on 3 structures in the DFT code, with a search for lower electronic states (70 atoms): 866 s on 16 vCPUs (Intel Xeon).", "r²SCAN+rVV10 force constants by finite differences in the DFT code, 4 runs (67 to 70 atoms): 925 to 3,893 s each on 16 vCPUs (AMD EPYC, Intel Xeon).", "r²SCAN+rVV10 force constants by finite differences in the DFT code (3 atoms): 411 s on 8 vCPUs (Intel Xeon)."]}